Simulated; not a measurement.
{"formula": "AgSe2", "space_group": "Pnnm", "property": "plasma frequency and Fermi velocity", "method": {"name": "r²SCAN", "program": "The DFT code and BoltzTraP2 26.3.1", "known_error": "In our tests on 28 metals, its plasma frequencies missed the measured ones by 13% in the median and were mostly too high, most of all in the magnets Fe and FeSn, at 1.7 and 2.6 times the measured."}, "notes": ["BoltzTraP2 interpolated the bands from 240 irreducible k-points. The sums over the Fermi surface are at 300 K, without spin–orbit coupling. The plasma frequency is Drude's, unscreened. All electrons are taken to have one mean free path λ, which isn't calculated. Correlations that make electrons heavier are left out."], "values": {"plasma_frequency_eV": 4.59, "rms_fermi_velocity_1e5_m_per_s": 6.56, "resistivity_times_mean_free_path_1e-16_ohm_m2": 15.7, "lowest_plasma_frequency_eV": 4.17, "highest_plasma_frequency_eV": 5.11, "resistivity_times_mean_free_path_along_best_axis_1e-16_ohm_m2": 13.0, "resistivity_times_mean_free_path_along_worst_axis_1e-16_ohm_m2": 18.2}, "structure": {"cell": {"a": 5.275, "b": 6.584, "c": 4.063}, "sites": [["Ag", "2a", 0, 0, 0], ["Se", "4g", 0.1737, 0.3933, 0]], "relaxed_in": "r²SCAN", "starting_structure": "a calculated one from the Alexandria database"}, "ground_state": {"method": "r²SCAN", "program": "dft", "energy_above_hull_meV_per_atom": 0, "magnetic_order": "none"}, "notes_on_the_results": {"notes": ["The plasma frequency is 5.11 eV along a, 4.44 along c and 4.17 along b, with a root mean square of 4.59. On their own k-mesh, these sums have 0.44 states per eV and atom at the Fermi level.", "The resistivity times λ is 13.0 × 10⁻¹⁶ Ω m² along a, 16.8 along c and 18.2 along b, with a harmonic mean of 15.7."]}, "run_times": {"this_property": ["r²SCAN single point with band energies (6 atoms, 320 k-points, bands at 96 k-points): 25 s on 4 vCPUs (AMD EPYC).", "r²SCAN single point with band energies, 2 runs (6 atoms, 320 k-points): 8 s (bands at 240 k-points) and 10 s (bands at 320 k-points) on 16 vCPUs (AMD EPYC).", "BoltzTraP2, band interpolation and Boltzmann transport, 2 runs (6 atoms, 3 bands): 5 s (96 irreducible k-points) and 5 s (240 irreducible k-points) on 4 vCPUs (Intel Xeon).", "Together these used 7.1 vCPU-minutes."]}}